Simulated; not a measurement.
{"formula": "ScZr2FeCu2Al3", "space_group": "Amm2", "property": "magnetic moments under pressure", "method": {"name": "r²SCAN, from cells of slightly less and more volume with the shape and atoms relaxed, at 0 K", "program": "dft", "known_error": "In our tests of r²SCAN on three strongly magnetic metals, the net moment's fall with pressure was within 12% of the measured one in two of them, but three times too small in YFe₂, and in 29 crystals whose d ln m/d ln V was 1 or more, another meta-GGA found no magnetic order in half, and typically differed by a factor of two in the rest."}, "notes": ["The remaining notes are on the crystal's structure and ground state.", "r²SCAN puts the magnetic metals Cr, Fe and Co too low in energy beside many of their compounds, so one that has been made can seem unstable, most of all where that element is among its competing phases.", "r²SCAN can give a metal moments that are too large, or that the real one lacks, and can choose the wrong order."], "values": {"log_moment_slope_with_log_volume": 1.83, "hydrostatic_bulk_modulus_GPa": 116}, "structure": {"cell": {"a": 4.113, "b": 11.048, "c": 6.547}, "sites": [["Sc", "2a", 0, 0, 0], ["Zr", "4d", 0, 0.2047, 0.3715], ["Fe", "2a", 0, 0, 0.5894], ["Cu", "4e", 0.5, 0.1653, 0.0801], ["Al", "2b", 0.5, 0, 0.3437], ["Al", "4e", 0.5, 0.1223, 0.7023]], "relaxed_in": "r²SCAN", "starting_structure": "a calculated one from the Open Quantum Materials Database"}, "ground_state": {"method": "r²SCAN", "program": "dft", "energy_above_hull_meV_per_atom": 65, "magnetic_order": "antiferromagnetic"}, "notes_on_the_results": {"notes": ["With 2% less and more volume (steps of 0.02 in ln V), and the shape and atoms relaxed, in the same magnetic order, the pressure changes by +2.42 and −2.23 GPa, which is a bulk modulus of 116 GPa. Each 1% of volume changes a by 0.31%, b by 0.35% and c by 0.34%.", "The integral of the spin density's size, which is 0.37 μB per atom, changes by −3.75% when squeezed and by +3.58% when stretched, so d ln m/d ln V is 1.83."]}, "run_times": {"this_property": ["r²SCAN relaxation in a fixed cell, 6 runs (18 atoms, 360 k-points, spin-polarised): from 62 s (2 steps) to 6.6 min (4 steps) on 16 vCPUs, summing to 19 min."]}}